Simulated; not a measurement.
{"formula": "Hf6MnSn2", "space_group": "P-62m", "property": "magnetic ground state among collinear orders", "method": {"name": "r²SCAN", "program": "dft", "known_error": "On metals of V to Ni other than oxides and halides in our tests, it told rightly whether a magnet has a net moment or is an antiferromagnet in 82 of 96, made strong magnets' net moments 14% too large on average, and gave moments to 13 of 22 that have no magnetic order. Its competing phases and elements may have used any of our builds. Put on one zero, their energies agreed within 0.13 meV per atom in nine of ten, but about one magnetic run in fifty ended in another state."}, "notes": ["The moments are spins alone, and a site's is that within a sphere whose radius is about 0.4 of its atom's shortest bond.", "A label such as Hf2 counts that element's sites, in the structure's order.", "The values with spin–orbit coupling rest on a further run, with no atom moved and the spins started along c. All the others leave it out.", "The polarisation is averaged over about 0.1 eV.", "Moments that are too large can reverse the polarisation's sign, as they do in iron.", "In our tests r²SCAN made most magnetic metals' net moments too large, a few by over half. A weak moment can be several times too large, and even a large one may not be real."], "caution": "Some of these results are doubtful; see the notes after them.", "structure": {"cell": {"a": 7.721, "c": 3.68}, "sites": [["Hf", "3f", 0.3916, 0, 0], ["Hf", "3g", 0.7576, 0, 0.5], ["Mn", "1a", 0, 0, 0], ["Sn", "2d", "1/3", "2/3", 0.5]], "relaxed_in": "r²SCAN", "starting_structure": "a calculated one from the Open Quantum Materials Database"}, "values": {"magnetic_order": "ferromagnetic", "kind_of_order_is_decided_in_this_method": true, "net_moment_μB_per_formula_unit": 2.69, "magnetisation_T": 0.16, "site_moments_μB": {"Hf2": -0.03, "Mn": 2.63}, "spin_polarisation_at_fermi_level_percent": 27, "with_spin_orbit": {"sizes_of_spin_moments_μB": {"Mn": 2.61}, "net_spin_moment_μB_per_formula_unit": 2.65}, "without_it_on_the_same_k_points": {"sizes_of_spin_moments_μB": {"Mn": 2.62}, "net_spin_moment_μB_per_formula_unit": 2.68}, "list_of_orders": [{"order": "parallel spins", "energy_meV_per_magnetic_atom": 0}, {"order": "spins opposed in none of the Mn–Mn pairs at 3.68 Å and 1/3 at 7.72 Å", "energy_meV_per_magnetic_atom": 7.8}, {"order": "spins opposed in none of the Mn–Mn pairs at 3.68 Å and 2/3 at 7.72 Å", "energy_meV_per_magnetic_atom": 21}, {"order": "spins opposed in half of the Mn–Mn pairs at 3.68 Å and 2/3 at 7.72 Å", "energy_meV_per_magnetic_atom": 68}, {"order": "spins opposed in all of the Mn–Mn pairs at 3.68 Å and 2/3 at 7.72 Å", "energy_meV_per_magnetic_atom": 146}]}, "ground_state": {"method": "r²SCAN", "program": "dft", "energy_above_hull_meV_per_atom": 5}, "notes_on_the_results": {"notes": ["By their coarse meshes of k-points, the list's energies can be several meV off.", "This is the lowest state found from 16 collinear starts. The list's distances and energies, per Mn, are from rougher runs with fewer k-points, on the structure relaxed from parallel spins. With the two compared states relaxed and with the full k-points, the best other state of short period (spins opposed in none of the pairs at 3.68 Å and 2/3 at 7.72 Å) lies 10.4 meV per Mn higher. An order that turns over less often, as with two layers up and two down, or unevenly, as with one spin in four, lies closer to parallel spins, at +7.2 meV per Mn with the full k-points, but isn't counted as the best other state. The list leaves out further states, from +99 up.", "The best other state, which lay at +21 meV per Mn in the rougher runs, has relaxed into a structure that differs from the ground state's by a strain of up to 1.9%. A start with parallel spins that is relaxed from there reaches no clearly lower form."]}}